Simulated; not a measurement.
{"formula": "CuPdF4", "space_group": "Pc", "property": "effective masses", "method": {"name": "r²SCAN without spin–orbit coupling or phonons, as the bare bands' conductivity masses, averaged over each edge's carriers at 300 K", "program": "The DFT code and BoltzTraP2 26.3.1"}, "notes": ["A carrier's mass is the harmonic mean over directions.", "The distance to the next band is the least at one k-point, among the states within 0.1 eV of the edge.", "The moments are held in their order, which a real crystal may have lost at 300 K. Another order, even of nearly the same energy, can halve or double a heavy mass.", "Coordinates of k are in the reciprocal axes of the conventional cell.", "The remaining notes are on the crystal's structure and ground state.", "r²SCAN can choose the wrong magnetic order, or give one to a crystal that really has none."], "caution": "Some of these results are doubtful; see the notes after them.", "values": {"electron_mass_mₑ": 5.7, "electron_masses_by_direction_mₑ": {"normal to the bc plane": 3.6, "along b": 4.7, "along c": 31}, "electron_density_of_states_mass_mₑ": 8.8, "effective_density_of_conduction_states_at_300_K_per_cm3": 6.6e+20, "conduction_bottom_at": "zone-boundary point k = (0.5, 0.5, −0.5)", "distance_to_the_next_conduction_band_of_its_spin_eV": 0.41, "hole_mass_mₑ": 5.4, "hole_masses_by_direction_mₑ": {"at 6° from c": 3.8, "along b": 4.5, "at 6° from the normal to the bc plane": 14}, "hole_density_of_states_mass_mₑ": 5.3, "effective_density_of_valence_states_at_300_K_per_cm3": 3e+20, "valence_top_at": "zone-boundary point k = (0.5, 0, 0)", "distance_to_the_next_valence_band_of_its_spin_eV": 0.32}, "structure": {"cell": {"a": 5.357, "b": 4.686, "c": 6.034, "beta": 92.93}, "sites": [["Cu", "2a", 0, 0.2467, 0], ["Pd", "2a", 0.4966, 0.2542, 0.7139], ["F", "2a", 0.1617, 0.493, 0.2054], ["F", "2a", 0.3086, 0.0258, 0.9716], ["F", "2a", 0.6929, 0.4794, 0.9861], ["F", "2a", 0.8403, 0.0167, 0.7752]], "relaxed_in": "r²SCAN", "starting_structure": "a calculated one from the Alexandria database"}, "ground_state": {"method": "r²SCAN", "program": "dft", "energy_above_hull_meV_per_atom": 25, "magnetic_order": "antiferromagnetic"}, "notes_on_the_results": {"notes": ["HSE06 puts the valence top at zone-boundary point k = (0, 0.5, 0.5), so the holes' masses may differ from these.", "The gap of these bands, 1.22 eV, is well under HSE06's, 3.82, but HSE06 can overstate the gaps of such compounds, so either may be the nearer.", "The remaining notes are on the crystal's structure and ground state.", "The crystal's relaxation began in space group Pnc2 with 12 atoms in the primitive cell, and didn't keep that symmetry.", "Without a U, the gap in r²SCAN of a compound with moments on an open d shell can be several times too narrow."], "on_the_method": {"known_error": "We have no test on magnets or on bands as narrow as its electrons' and holes', whose masses depend strongly on the functional, and whose real carriers often hop as small polarons."}}, "run_times": {"this_property": ["r²SCAN single point with band energies, 5 runs (12 atoms, 252 k-points, spin-polarised): from 25 s (bands at 300 k-points) to 57 s (bands at 320 k-points) on 16 vCPUs (AMD EPYC), summing to 3.3 min.", "BoltzTraP2, band interpolation and Boltzmann transport (12 atoms, 8 bands, 437 irreducible k-points): 11 s on 4 vCPUs (Intel Xeon).", "Together these used 53 vCPU-minutes."]}}